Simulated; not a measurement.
{"formula": "Nb2VSe4", "space_group": "C2/m", "property": "magnetic ground state among collinear orders", "method": {"name": "r²SCAN", "program": "dft", "known_error": "On metals of V to Ni other than oxides and halides in our tests, it told rightly whether a magnet has a net moment or is an antiferromagnet in 82 of 96, made strong magnets' net moments 14% too large on average, and gave moments to 13 of 22 that have no magnetic order."}, "notes": ["The moments are spins alone, and a site's is that within a sphere whose radius is about 0.4 of its atom's shortest bond.", "Without a U, r²SCAN can turn an insulating sulfide or selenide with moments into a metal, as r²SCAN did GaV₄S₈ in our tests, though most such metals had no gap in HSE06 either.", "r²SCAN can give a metal moments that are too large, or that the real one lacks, and can choose the wrong order."], "caution": "Some of these results are doubtful; see the notes after them.", "values": {"magnetic_order": "antiferromagnetic", "kind_of_order_is_decided_in_this_method": true, "net_moment_μB_per_formula_unit": 0.0, "site_moments_μB": {"Nb": [0.05, -0.05], "V": [2.12, -2.12]}, "list_of_orders": [{"order": "the ground state's order (spins opposed in all of the V–V pairs at 3.54 Å, none at 6.34 Å, none at 7.08 Å and half at 7.13 Å)", "energy_meV_per_magnetic_atom": -33}, {"order": "spins opposed in all of the V–V pairs at 3.54 Å, all at 6.34 Å, none at 7.08 Å and half at 7.13 Å", "energy_meV_per_magnetic_atom": -22}, {"order": "spins opposed in half of the V–V pairs at 3.54 Å, none at 6.34 Å, all at 7.08 Å and 1/4 at 7.13 Å", "energy_meV_per_magnetic_atom": -18.1}, {"order": "spins opposed in half of the V–V pairs at 3.54 Å, none at 6.34 Å, all at 7.08 Å and 3/4 at 7.13 Å", "energy_meV_per_magnetic_atom": -9.9}, {"order": "parallel spins", "energy_meV_per_magnetic_atom": 0}]}, "structure": {"cell": {"a": 13.823, "b": 3.533, "c": 6.338, "beta": 115.88}, "sites": [["Nb", "4i", 0.2563, 0, 0.321], ["V", "2a", 0, 0, 0], ["Se", "4i", 0.1024, 0, 0.447], ["Se", "4i", 0.3632, 0, 0.0221]], "relaxed_in": "r²SCAN", "starting_structure": "a calculated one from the Materials Project"}, "ground_state": {"method": "r²SCAN", "program": "dft", "energy_above_hull_meV_per_atom": 16}, "notes_on_the_results": {"notes": ["By their coarse meshes of k-points, the list's energies can be several meV off.", "Spins are opposed in all of the V–V pairs at 3.53 Å. The spins form alternating (110) layers, 3.4 Å apart.", "This is the lowest state found from nine collinear starts. The list's distances and energies, per V, are from rougher runs with fewer k-points, on the structure relaxed from parallel spins. With the two compared states relaxed and with the full k-points, this state lies 34 meV per V below parallel spins. The list leaves out further states, from +10.9 up.", "In its magnetic order, a distortion shifts atoms by up to 0.01 Å, which is averaged out in the structure that is given."]}}